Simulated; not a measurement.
{"formula": "ZnInAlO4", "space_group": "Cmcm", "property": "relaxed structure and formation energy", "method": {"name": "r²SCAN", "program": "dft", "known_error": "On oxides and halides in our tests, it missed measured formation enthalpies by 0.07 eV per atom and volumes by 1% on average. Its competing phases and elements may have used one too. Put on one zero, their energies agreed within 0.13 meV per atom in nine of ten, but about one magnetic run in fifty ended in another state."}, "notes": ["A learned potential took the relaxation's first steps, and DFT finished it. No distortion of lower symmetry was looked for, except any that an order of spins or orbitals brings, so the crystal may be unstable against one.", "The hull is built from a list of measured and predicted phases of these elements, in the same method. Most of those were relaxed by a learned potential and then loosely by DFT, which in a few left the potential's cell as it was.", "A label such as O1 counts that element's sites, in the structure's order.", "Our list of phases has no other structure of this formula, so none was compared.", "The gap of an oxide of Zn, Cd, In or tetravalent Sn in r²SCAN is often half the real one."], "structure": {"cell": {"a": 5.771, "b": 8.797, "c": 6.348}, "sites": [["Zn", "4c", 0, 0.3353, 0.25], ["In", "4a", 0, 0, 0], ["Al", "4c", 0, 0.6494, 0.25], ["O", "8f", 0, 0.2409, 0.5213], ["O", "8g", 0.2355, 0.5143, 0.25]], "relaxed_in": "r²SCAN", "before_relaxation": {"source": "a calculated one from the Alexandria database", "space_group": "Cmcm", "cell": {"a": 5.845, "b": 8.915, "c": 6.428}, "sites": [["Zn", "4c", 0, 0.3355, 0.25], ["In", "4a", 0, 0, 0], ["Al", "4c", 0, 0.65, 0.25], ["O", "8f", 0, 0.2406, 0.522], ["O", "8g", 0.235, 0.5152, 0.25]]}}, "values": {"formation_energy_eV_per_atom": -2.252, "energy_above_hull_meV_per_atom": 92, "cohesive_energy_eV_per_atom": 4.94, "band_gap_eV": 2.22, "gap_is_direct": false, "least_direct_gap_eV": 2.39, "density_g_per_cm3": 5.59, "volume_Å3_per_atom": 11.51, "magnetic_order": "none", "dimensions_of_bonding": 3, "is_polar": false, "nearest_neighbours_Å": {"Al–O": 1.74, "Zn–O": 1.91, "In–O": 2.12}, "neighbours": {"Zn": "4 O (2 at 1.91 and 2 at 2.08 Å) [ZnO₄, with angles of 82, 109 and 129°]", "In": "6 O (2 at 2.12 and 4 at 2.21 Å) [InO₆ octahedron]", "Al": "4 O (2 at 1.74 and 2 at 1.81 Å) [AlO₄ tetrahedron, angles 98 to 113°]", "O1": "1 Al at 1.74 Å, 1 Zn at 1.91 Å and 1 In at 2.12 Å", "O2": "1 Al at 1.81 Å, 1 Zn at 2.08 Å and 2 In at 2.21 Å"}, "shortest_distances_of_other_pairs_Å": {"Zn–Al": 2.76, "In–In": 3.17, "Zn–In": 3.35, "In–Al": 3.47}, "lowest_mixture_of_other_formulas": [{"formula": "ZnAl2O4", "space_group": "Fd-3m", "share_of_atoms": 0.5, "formation_energy_eV_per_atom": -2.897, "structure_is_from": "the Materials Project"}, {"formula": "In2O3", "space_group": "Ia-3", "share_of_atoms": 0.357, "formation_energy_eV_per_atom": -1.851, "structure_is_from": "the Materials Project"}, {"formula": "ZnO", "space_group": "P6_3mc", "share_of_atoms": 0.143, "formation_energy_eV_per_atom": -1.636, "structure_is_from": "the Materials Project"}], "energy_above_that_mixture_meV_per_atom": 92}, "notes_on_the_results": {"notes": ["Through its 4 O, Zn shares an edge with 1 Al, and corners with 6 In and 2 Al. Through its 6 O, In shares edges with 2 In, and corners with 6 Zn and 6 Al. Through its 4 O, Al shares an edge with 1 Zn, and corners with 2 Zn and 6 In.", "The formation energy is relative to hcp Zn, tetragonal In, fcc Al and O₂ molecules.", "No moments survive from a start with parallel spins.", "The band gap is indirect, from the zone-boundary point k = (0, 1, 0) to Γ. The least direct gap lies at Γ. Here k is in the reciprocal axes of the conventional cell."]}, "run_times": {"relaxation_and_ground_state": ["The learned potential PET-MAD, first guess at the structure, which DFT may not use (14 atoms): 10 s on 4 vCPUs (AMD EPYC).", "r²SCAN single point, 2 runs (14 atoms): 10 s (60 k-points, spin-polarised) and 15 s (240 k-points) on 4 vCPUs (Intel Xeon 6975P-C).", "r²SCAN relaxation (14 atoms, 60 k-points, 5 steps): 3 s on one H100 GPU.", "r²SCAN single point with band energies, 2 runs (14 atoms, 60 k-points): 7 s (bands at 8 k-points) and 16 s (bands at 91 k-points) on 4 vCPUs (Intel Xeon).", "Together these used 3.9 vCPU-minutes and 3 s of an H100."]}}